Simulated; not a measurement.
{"formula": "RhAu2Sn4", "space_group": "C2/m", "property": "Mössbauer parameters", "of": {"nucleus": "197Au"}, "method": {"name": "r²SCAN", "program": "dft", "known_error": "Those of linear gold(I) were 11 to 38% too small, and those of square-planar gold(III) up to 1.9 mm/s off, most of all where the measured one is near zero."}, "notes": ["Spin–orbit coupling is left out, which can move the gradients at and beside Au and Sn. In our tests it moved some heavy elements' by next to nothing, and Bi's in Bi₂Se₃ by over half.", "The line was fitted to shifts from −1.47 to +2.45 mm/s, so one outside that range may be further off."], "values": {"sites": {"Au": {"isomer_shift_mm_per_s": null, "quadrupole_splitting_mm_per_s": -2.08, "Vzz_1e21_V_per_m2": -19.5, "asymmetry": 0.15, "Vzz_axis": "towards a neighbouring Rh"}}}, "structure": {"cell": {"a": 13.028, "b": 4.096, "c": 6.825, "beta": 119.93}, "sites": [["Rh", "2a", 0, 0, 0], ["Au", "4i", 0.257, 0, 0.2707], ["Sn", "4i", 0.1015, 0, 0.4513], ["Sn", "4i", 0.3811, 0, 0.0408]], "relaxed_in": "r²SCAN", "starting_structure": "a calculated one from the Alexandria database"}, "ground_state": {"method": "r²SCAN", "program": "dft", "energy_above_hull_meV_per_atom": 13, "magnetic_order": "none"}, "notes_on_the_results": {"notes": ["The parameters are for atoms at rest. Velocities are for the γ ray of 77.3 keV. The splitting has the sign of eQVzz, for the ground level's tabulated quadrupole moment Q of +547 mb (Stone, IAEA, INDC(NDS)-0833, 2021).", "At Au the isomer shift comes out as +3.68 mm/s.", "By Löwdin's projections in the DFT code, Au's d orbitals hold 9.58 electrons, and dxy + dx²−y² − (dxz + dyz)/2 − dz² is +0.01, with z along the axis of Vzz. These counts move charge from anions to cations, so they compare only between sites with like neighbours, and to about 0.03 electron. A positive imbalance makes Vzz more positive, but uneven p orbitals, which aren't counted, often outweigh it.", "The isomer shift is against a source in Pt, from the density at the nucleus by a straight line that is fitted to the measured shifts of 12 sites. It misses those by nearly a fifth of their range, so the shift isn't given as a value."]}, "run_times": {"this_property": ["r²SCAN single point with electric field gradients (7 atoms, 2,560 k-points): 35 s on 16 vCPUs (Intel Xeon).", "r²SCAN single point with electric field gradients on a coarser k-mesh as a check (7 atoms, 1,296 k-points): 2.2 min on 4 vCPUs (Intel Xeon).", "r²SCAN single point (7 atoms, 640 k-points): 15 s on 16 vCPUs (AMD EPYC).", "Together these used 22 vCPU-minutes."]}}